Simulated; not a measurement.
{"formula": "NH4CsF2", "space_group": "Pnma", "property": "large polarons", "method": {"name": "r²SCAN, by Fröhlich's model and Feynman's solution of it, from the band masses, the Born charges and the vibrations at Γ", "program": "dft", "known_error": "In our tests on six simple semiconductors and halides, the electrons' coupling lay within 20% of the value that follows from measurements in five (listed by Devreese, arXiv:cond-mat/0004497) and was half of it in CuCl (whose measured phonon we took from memory), and holes, edges of d or f bands and compounds of Pb, Bi or Po weren't tested."}, "notes": ["Masses are in electron masses, at the polar phonons' energy from each band edge, and α is the Fröhlich coupling. The model leaves out short-range forces, which can trap a carrier whatever its α.", "Here k is in the reciprocal vectors of the cell that is given.", "The remaining notes are on the crystal's structure and ground state.", "The gap in r²SCAN is typically 20 to 30% too narrow, by our tests."], "structure": {"cell": {"a": 7.189, "b": 4.139, "c": 13.622}, "sites": [["Cs", "4c", 0.1084, 0.25, 0.1444], ["N", "4c", 0.3574, 0.25, 0.8934], ["H", "4c", 0.2658, 0.25, 0.8331], ["H", "4c", 0.4895, 0.25, 0.8639], ["H", "8d", 0.1698, 0.545, 0.4361], ["F", "4c", 0.1365, 0.25, 0.7398], ["F", "4c", 0.2593, 0.25, 0.4984]], "relaxed_in": "r²SCAN", "starting_structure": "a calculated one from the Materials Project"}, "values": {"electron_frohlich_coupling": 4.78, "electron_polaron_binding_meV": 213, "electron_polaron_mass_m_e": 1.8, "hole_frohlich_coupling": null, "hole_polaron_binding_meV": null, "hole_polaron_mass_m_e": null, "mean_longitudinal_polar_phonon_meV": 42}, "ground_state": {"method": "r²SCAN", "program": "dft", "energy_above_hull_meV_per_atom": 0, "magnetic_order": "none"}, "notes_on_the_results": {"notes": ["ε∞ is 2.13 and ε₀ is 7.63, and 1/ε∞ − 1/ε₀, as a mean over directions, is 0.337. The longitudinal polar modes that screen most lie between 15 and 51 meV. One mean stands for them only roughly.", "Electrons, at Γ: the conductivity mass is 0.51, and α uses ⟨√m⟩² = 0.51. Summed over the polar modes, α is 4.78, and with a mean phonon of 42 meV the length √(ħ/2mω) is 13.3 Å. The polaron is bound by 213 meV, and its mass is 1.8.", "Holes, at a point near k = (0.03, 0.43, 0): their bands are flat in some direction, so they have no mass, and the model doesn't apply."]}, "run_times": {"this_property": ["r²SCAN DFPT Γ-point phonons, permittivity and Born charges with their ground state (32 atoms, 24 k-points, further k-points of its own for the field's response): 57 s on 16 vCPUs (AMD EPYC).", "r²SCAN single point with band energies, 2 runs (32 atoms, 24 k-points): 12 s (bands at 56 k-points) and 24 s (bands at 197 k-points) on 16 vCPUs (AMD EPYC).", "r²SCAN single point with band energies (32 atoms, 24 k-points, bands at 1 k-point): 12 s on 4 vCPUs (AMD EPYC).", "Together these used 26 vCPU-minutes."]}}